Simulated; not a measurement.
{"material": "amorphous As₂₈S₅₁Se₂₁", "nominal_atomic_percent": {"As": 28.0, "S": 51.0, "Se": 21.0}, "how_its_cells_were_made": "A learned potential (a NEP) cooled 6 melts of about 100 atoms (starting temperature 1200 K) at 0.7 K/ps, under 0.3 GPa, and another, PET-MAD, annealed them. VASP, in r²SCAN+rVV10 without spin, then relaxed each glass's atoms and volume at 0 K. The melts were cooled under a load, which was chosen to bring six trial glasses near their measured densities. So fast a quench leaves more disorder than a real glass has, and the composition may really crystallise or unmix.", "cells": 6, "density": {"method": "The volume that VASP's r²SCAN+rVV10 gave after the learned potential's quench.", "known_error": "It was about 4% under the measured density in 32 chalcogenide glasses and films.", "g_per_cm3": 3.25}, "thermal_conductivity": {"method": "Calculated by the harmonic theory of Allen and Feldman, in r²SCAN+rVV10 without spin, by our plane-wave PAW DFT code. That relaxed each cell's atoms again at its volume, to 0.003 eV/Å, and found its force constants by perturbation theory, at 300 eV and Γ. They were interpolated to 4×4×4 wavevectors, with the long-ranged forces of the Born charges. Those forces are left out in cell 6, where the filled and empty levels at that k-point, which may be a defect's, lie within 0.5 eV, and the levels there are smeared by 0.05 eV. A mode's diffusivity sums its couplings to the others by the heat flux, and we gave that sum's delta function a Gaussian's standard deviation of 0.5 to 0.54 meV, which is four spacings of the lower half of the modes. The modes have Bose–Einstein statistics, and the structure is frozen at every temperature. Anharmonicity, the long free paths of sound waves, any electrons' heat and a film's interfaces are left out.", "known_error": "It usually reads low, and it failed its check on changes. For about 35 chalcogenide glasses and films at room temperature, it gave a median of about 0.75 of the measured value, and 0.6 to 1.15 for eight in ten. Most bulk selenides read about 0.7, as did Ge₂Sb₂Te₅, the best-measured film, while one laboratory's films and two Te-rich glasses mostly read high. It followed the changes among bulk Ge–Ga–Se glasses, but among like tellurides it did worse than assuming none. Other temperatures are unchecked, and many such glasses soften or crystallise below 600 K.", "numerical_tests": "In tests on about ten chalcogenide cells, another k-point moved the value at 300 K by up to 4%, and the recommended 500 eV by about 1% at most. Leaving out the Born charges' forces lowered it by 2 to 6%. VASP's force constants, with our own sum, gave 7% more in one cell. Twice the atoms moved GeSe₂'s by −1 ± 3%.", "cautions": ["Some of these results are doubtful; see the notes after them."], "at_300_k_w_per_m_k": 0.149, "its_standard_error_over_the_cells": 0.003, "by_cell_at_300_k_w_per_m_k": {"1": 0.141, "2": 0.139, "3": 0.15, "4": 0.15, "5": 0.152, "6": 0.161}, "thermal_diffusivity_at_300_k_mm2_per_s": 0.109, "by_temperature_w_per_m_k": {"100 K": 0.132, "150 K": 0.141, "200 K": 0.145, "250 K": 0.147, "300 K": 0.149, "400 K": 0.15, "500 K": 0.151, "600 K": 0.151}, "notes_on_the_results": {"cautions": ["In cells 3 and 6, some interpolated modes away from Γ are imaginary, and are left out."]}}, "minimum_thermal_conductivity": {"method": "Cahill and Pohl's formula, for comparison, with the speeds of sound from Voigt's averages of VASP's r²SCAN+rVV10 elastic constants. For those a learned potential proposed how the ions follow a strain.", "known_error": "It reads high. For about 35 chalcogenides, the value at 300 K was a median 1.3 times the measured one, and 1.1 to 2.1 for eight in ten. Such cells' Young's moduli average about 14% under the measured ones, so the speeds are probably a little low.", "longitudinal_and_transverse_speeds_km_per_s": [2.36, 1.27], "at_300_k_w_per_m_k": 0.29, "at_high_temperature_w_per_m_k": 0.3}, "thermodynamics": {"method": "Our harmonic sums over the same r²SCAN+rVV10 modes of our DFT code, at constant volume.", "known_error": "They weren't checked against measurements. They leave out anharmonicity, expansion, the glass transition and the configurational entropy.", "heat_capacity_j_per_g_k": {"100 K": 0.274, "150 K": 0.342, "200 K": 0.383, "250 K": 0.407, "300 K": 0.422, "400 K": 0.438, "500 K": 0.447, "600 K": 0.451}, "vibrational_entropy_at_300_k_j_per_k_and_mole_of_atoms": 36.3, "zero_point_energy_mev_per_atom": 35.1}, "vibrations": {"method": "Our sums over the same harmonic r²SCAN+rVV10 modes and Allen–Feldman diffusivities of our DFT code, with the cells pooled. A participation ratio is 1 where all atoms share a mode's energy equally.", "known_error": "They weren't checked against measurements. In four cells of various glasses, VASP's wavenumbers agreed within about 5 cm⁻¹ (root mean square). So small a cell describes the lowest band poorly, and overstates a localised mode's participation ratio.", "columns": ["per cent of the modes", "their mean diffusivity in mm²/s", "per cent of the conductivity at 300 K", "their mean participation ratio at Γ", "per cent of the infrared intensity at Γ, by the Born charges of cells 1, 2, 3, 4 and 5"], "by_wavenumber_per_cm": {"0 to 50": [14.1, 0.316, 45.0, 0.42, 0.7], "50 to 100": [19.5, 0.164, 32.1, 0.42, 3.0], "100 to 150": [14.6, 0.091, 13.1, 0.32, 3.6], "150 to 200": [11.2, 0.038, 4.1, 0.17, 5.7], "200 to 250": [8.1, 0.014, 1.0, 0.07, 13.6], "250 to 300": [5.9, 0.014, 0.7, 0.06, 19.4], "300 to 350": [10.8, 0.027, 2.4, 0.1, 35.3], "350 to 400": [10.8, 0.018, 1.5, 0.08, 15.0], "400 to 450": [1.6, 0.001, 0.0, 0.03, 0.9], "450 to 500": [2.6, 0.001, 0.0, 0.03, 1.5], "500 to 550": [0.4, 0.0, 0.0, 0.02, 0.2], "550 to 600": [0.1, 0.002, 0.0, 0.02, 0.5], "600 to 650": [0.1, 0.002, 0.0, 0.02, 0.6]}}, "dielectric_response": {"method": "Perturbation theory in r²SCAN+rVV10 by our DFT code, on one shifted k-point, with the ions' part from the harmonic modes at Γ. One soft mode can dominate that part in a cell, so these are medians over cells 1, 2, 3, 4 and 5.", "known_error": "These weren't checked against measurements, and defect levels in a quenched cell's gap can inflate them. In 99 chalcogenide cells the electronic constant was a median 6% above that of a method in VASP, and the static one 9%.", "electronic_dielectric_constant": 6.26, "static_dielectric_constant": 8.29, "mean_born_charges_e": {"As": 1.81, "S": -0.76, "Se": -0.45}}, "run_times": ["r²SCAN+rVV10 relaxation, perturbation theory with a field and Allen–Feldman sums in our DFT code, 5 runs (100 atoms): 557 to 834 s each on 16 vCPUs (AMD EPYC).", "r²SCAN+rVV10 relaxation, perturbation theory and Allen–Feldman sums in our DFT code (100 atoms): 753 s on 16 vCPUs (AMD EPYC)."]}